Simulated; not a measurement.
{"formula": "BaAl2Si2", "space_group": "P-3m1", "property": "relaxed structure and formation energy", "method": {"name": "r²SCAN", "program": "dft", "known_error": "On alloys and other crystals with few anions or none in our tests, it missed measured formation enthalpies by 0.05 eV per atom and volumes by 1.5% on average. Its competing phases and elements may have used any of our builds. Put on one zero, their energies agreed within 0.13 meV per atom in nine of ten, but about one magnetic run in fifty ended in another state."}, "notes": ["A learned potential took the relaxation's first steps, and DFT finished it. No distortion of lower symmetry was looked for, except any that an order of spins or orbitals brings, so the crystal may be unstable against one.", "The hull is built from a list of measured and predicted phases of these elements, in the same method. Most of those were relaxed by a learned potential and then loosely by DFT, which in a few left the potential's cell as it was.", "The states at the Fermi level are averaged over about 0.1 eV.", "The formation energy is relative to bcc Ba, fcc Al and diamond Si."], "values": {"formation_energy_eV_per_atom": -0.341, "energy_above_hull_meV_per_atom": 29, "cohesive_energy_eV_per_atom": 4.05, "band_gap_eV": 0.0, "states_at_fermi_level_per_eV_per_atom": 0.11, "unenhanced_sommerfeld_coefficient_mJ_per_K2_per_mol_of_atoms": 0.26, "density_g_per_cm3": 3.39, "volume_Å3_per_atom": 24.27, "magnetic_order": "none", "dimensions_of_bonding": 3, "is_polar": false, "nearest_neighbours_Å": {"Al–Si": 2.55, "Ba–Si": 3.32}, "neighbours": {"Ba": "6 Si at 3.32 Å [octahedron, angles 79 to 101°]", "Al": "4 Si (3 at 2.55 and 1 at 2.59 Å) and 3 Al at 3.08 Å", "Si": "4 Al (3 at 2.55 and 1 at 2.59 Å) and 3 Ba at 3.32 Å"}, "shortest_distances_of_other_pairs_Å": {"Ba–Al": 3.84}, "lowest_mixture_of_other_formulas": [{"formula": "BaAlSi", "space_group": "P-6m2", "share_of_atoms": 0.6, "formation_energy_eV_per_atom": -0.469, "structure_is_from": "the Materials Project"}, {"formula": "Al", "share_of_atoms": 0.2}, {"formula": "Si", "share_of_atoms": 0.2}], "energy_above_that_mixture_meV_per_atom": -60}, "measured": ["Measured on BaAl2Si2 (Pnma): volume 23.16 Å³/atom (298 K, diffraction).", "Measured on BaAl2Si2 (Pnma): volume 23.12 Å³/atom (10 K, diffraction)."], "structure": {"cell": {"a": 4.24, "c": 7.794}, "sites": [["Ba", "1a", 0, 0, 0], ["Al", "2d", "1/3", "2/3", 0.3797], ["Si", "2d", "1/3", "2/3", 0.7115]], "relaxed_in": "r²SCAN", "before_relaxation": {"source": "a calculated one from the Alexandria database", "space_group": "P-3m1", "cell": {"a": 4.261, "c": 7.786}, "sites": [["Ba", "1a", 0, 0, 0], ["Al", "2d", "1/3", "2/3", 0.3784], ["Si", "2d", "1/3", "2/3", 0.7119]]}}, "notes_on_the_results": {"notes": ["The crystal lies 29 meV per atom above another structure of this formula, a measured one (COD 4308097) in space group Pnma. That structure has a formation energy of −0.369 eV per atom and 23.4 Å³ per atom, and is listed with 20 atoms in its primitive cell. On its own mesh of k-points, that structure's gap is zero in r²SCAN.", "The relaxed crystal is itself among the listed phases, one built by analogy with a form of SrAl₂Si₂.", "No moments survive from a start with parallel spins.", "It has no gap, as the valence and conduction bands overlap, by at least 0.29 eV."]}, "run_times": {"relaxation_and_ground_state": ["The learned potential PET-MAD, first guess at the structure, which DFT may not use (5 atoms): 12 s on 4 vCPUs (AMD EPYC).", "r²SCAN single point, 4 runs (5 atoms): from 7 s (375 k-points, light settings) to 11 s (972 k-points) on 4 vCPUs (Intel Xeon), summing to 36 s.", "r²SCAN relaxation (5 atoms, 375 k-points, 5 steps): 12 s on 4 vCPUs (Intel Xeon).", "r²SCAN single point with band energies, 2 runs (5 atoms, 405 k-points): 8 s (bands at 21 k-points) and 11 s (bands at 202 k-points) on 4 vCPUs (Intel Xeon).", "r²SCAN single point with band energies (5 atoms, 405 k-points, bands at 718 k-points): 12 s on 16 vCPUs (Intel Xeon).", "Together these used 8.5 vCPU-minutes."]}}